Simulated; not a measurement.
{"formula": "Tl3VBr7", "space_group": "C2", "property": "band gap", "method": {"name": "HSE06, without phonons or spin–orbit coupling", "program": "dft", "known_error": "In our tests on 44 magnetic insulators of 3d metals, HSE06 missed the measured gap, mostly an edge of absorption, by 0.7 eV on average, and was usually too wide."}, "notes": ["The least direct gap is taken within one spin.", "Spin–orbit coupling, which is left out, may narrow or close this gap.", "In our tests on 202 insulators with thallium, it took 0.15 eV off the gap in the median, and up to 1.0.", "HSE06 can hold up moments and open a false gap in a compound that is really a metal, as many with one d electron or a mixed valence are.", "HSE06 with spin–orbit coupling isn't set up here for magnets.", "Coordinates of k are in the reciprocal axes of the conventional cell.", "The remaining notes are on the crystal's structure and ground state.", "r²SCAN+U+rVV10 can choose the wrong magnetic order, or give one to a crystal that really has none."], "caution": "The crystal's structure or ground state is in some doubt; see the notes after the results.", "structure": {"cell": {"a": 9.19, "b": 10.564, "c": 7.167, "beta": 102.05}, "sites": [["Tl", "2a", 0, 0, 0], ["Tl", "2a", 0, 0.448, 0], ["Tl", "2b", 0, 0.6835, 0.5], ["V", "2b", 0, 0.2319, 0.5], ["Br", "2a", 0, 0.7196, 0], ["Br", "4c", 0.1599, 0.2333, 0.2429], ["Br", "4c", 0.1665, 0.4046, 0.6785], ["Br", "4c", 0.1694, 0.0659, 0.676]], "relaxed_in": "r²SCAN+U+rVV10 (U = 1 eV on V)", "starting_structure": "a calculated one from the Alexandria database"}, "values": {"band_gap_eV": 0.12, "gap_type": "between opposite spins", "valence_top_at": "Γ", "conduction_bottom_at": "zone-boundary point k = (0.5, 0.5, 0)", "least_direct_gap_eV": 0.71, "least_direct_gap_at": "zone-boundary point k = (0.5, 0.5, 0)", "band_gap_with_spin_orbit_eV": null, "sizes_of_the_largest_moments_within_atomic_spheres_μB": {"V": 1.79, "Br": 0.23, "Tl": 0.16}}, "ground_state": {"method": "r²SCAN+U+rVV10", "program": "dft", "energy_above_hull_meV_per_atom": 63, "band_gap_eV": 0.0, "band_gap_with_spin_orbit_eV": 0.0, "magnetic_order": "ferromagnetic", "kind_of_order_is_decided_in_this_method": false}, "notes_on_the_results": {"notes": ["The valence top is in the minority spin, and the conduction bottom in the other.", "The remaining notes are on the crystal's structure and ground state.", "The crystal's relaxation moved far from the starting structure.", "The crystal's relaxation began in space group Cm with 11 atoms in the primitive cell, and didn't keep that symmetry.", "The magnetic order is undecided, since the lowest states are too close to rank with confidence.", "The crystal comes out as a metal with its U, which suits insulators: a U favours moments, and an order of charges or orbitals that would open a gap can be missed."]}, "run_times": {"this_property": ["HSE06 single point with band energies, 3 runs (11 atoms, 48 k-points, bands at 7 k-points, spin-polarised): 1.7 to 2.3 min each on 32 vCPUs (Intel Xeon), summing to 5.8 min.", "PBEsol+U single point, 6 runs (11 atoms, 8 k-points, spin-polarised): 16 to 34 s each on 4 vCPUs (Intel Xeon), summing to 2.8 min.", "PBEsol+U search for the lowest filling of the orbitals (11 atoms, 8 k-points, spin-polarised, light settings): 2.5 min on 4 vCPUs (Intel Xeon).", "Together these used 3.5 vCPU-hours."]}}